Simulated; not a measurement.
{"series": "Ions by the loss of CO from RuClₙ(CO)4, in the gas", "what_changes": "the number of Cl ligands, n", "about": "These values are gathered from the members' own records, and the series may have further members that aren't given here. A pair of members is compared in the methods that have both. The methods disagree on it if two put it in opposite orders, each by more than any stated margin, and it's otherwise too close to tell if one is within that margin. Signs are counted likewise. A percentage is null where the mean size is within the margin. Agreement between methods doesn't show that they're right.", "quantities": [{"quantity": "the threshold at 0 K of dissociative ionisation, in eV", "methods_and_checks": ["A threshold is the least energy that an electron has to bring for the parts at rest, with no barrier or resonance calculated, and a negative one means that the step gives out energy. Single points in PySCF, in a triple-zeta basis with diffuse functions (quadruple zeta for CCSD(T)), on ωB97X-D3(BJ) structures, with a shared spin–orbit shift and, unless the value is vertical, zero-point energy. A member may never have been made. Each ion has the lowest form that any start reached. Other isomers weren't searched for, and may lie lower. The check that follows covers only the members that are marked as within it. On 16 measured thresholds of dissociative ionisation (of halomethanes, three hydrides and three carbonyls), ωB97M-V is off by a mean of 0.25 eV (2.1%), which passes the limit of 3% that was set beforehand, as do its trends."], "members": [{"member": "e⁻ + Ru(CO)4 → Ru(CO)3⁺ + CO + 2 e⁻", "note": "ωB97M-V is 0.44 eV from CCSD(T) for this value, so the main value is unsure. CCSD(T) is unsure, since its triples move it by 0.66 eV for this value.", "ωB97M-V": 8.77, "PBE0-D3(BJ)": 9.29, "r²SCAN-D4": 9.58, "B2GP-PLYP-D3(BJ)": 9.61, "CCSD(T)": 9.2}, {"member": "e⁻ + RuCl(CO)4 → RuCl(CO)3⁺ + CO + 2 e⁻", "ωB97M-V": 8.95, "PBE0-D3(BJ)": 9.17, "r²SCAN-D4": 9.24, "B2GP-PLYP-D3(BJ)": 9.22}, {"member": "e⁻ + RuCl2(CO)4 → RuCl2(CO)3⁺ + CO + 2 e⁻", "ωB97M-V": 10.48, "PBE0-D3(BJ)": 10.51, "r²SCAN-D4": 10.51, "B2GP-PLYP-D3(BJ)": 10.66}], "agreement": {"margin": 0.05, "all methods": {"on_each_member's_sign": {"agree": 3, "disagree": 0}, "on_each_pair's_order": {"agree": 2, "disagree": 1}}, "PBE0-D3(BJ) against ωB97M-V": {"on_each_member's_sign": {"agree": 3, "disagree": 0}, "on_each_pair's_order": {"agree": 2, "disagree": 1}, "mean_difference": 0.257, "mean_absolute_difference_as_percent_of_the_mean_size": 2.7, "mean_absolute_difference_in_changes_between_members_as_percent_of_their_mean_size": 28.7}, "r²SCAN-D4 against ωB97M-V": {"on_each_member's_sign": {"agree": 3, "disagree": 0}, "on_each_pair's_order": {"agree": 2, "disagree": 1}, "mean_difference": 0.377, "mean_absolute_difference_as_percent_of_the_mean_size": 4.0, "mean_absolute_difference_in_changes_between_members_as_percent_of_their_mean_size": 45.6}, "B2GP-PLYP-D3(BJ) against ωB97M-V": {"on_each_member's_sign": {"agree": 3, "disagree": 0}, "on_each_pair's_order": {"agree": 2, "disagree": 1}, "mean_difference": 0.43, "mean_absolute_difference_as_percent_of_the_mean_size": 4.6, "mean_absolute_difference_in_changes_between_members_as_percent_of_their_mean_size": 38.6}}}, {"quantity": "the threshold at 0 K of dissociative attachment, with the electron on what remains, in eV", "methods_and_checks": ["A threshold is the least energy that an electron has to bring for the parts at rest, with no barrier or resonance calculated, and a negative one means that the step gives out energy. Single points in PySCF, in a triple-zeta basis with diffuse functions (quadruple zeta for CCSD(T)), on ωB97X-D3(BJ) structures, with a shared spin–orbit shift and, unless the value is vertical, zero-point energy. A member may never have been made. Each ion has the lowest form that any start reached. Other isomers weren't searched for, and may lie lower. Thresholds of attachment aren't checked against measurements."], "members": [{"member": "e⁻ + Ru(CO)4 → Ru(CO)3⁻ + CO", "ωB97M-V": 0.03, "PBE0-D3(BJ)": 0.01, "r²SCAN-D4": -0.11, "B2GP-PLYP-D3(BJ)": -0.17, "CCSD(T)": -0.12}, {"member": "e⁻ + RuCl(CO)4 → RuCl(CO)3⁻ + CO", "ωB97M-V": -1.67, "PBE0-D3(BJ)": -1.64, "r²SCAN-D4": -1.7, "B2GP-PLYP-D3(BJ)": -2.06}, {"member": "e⁻ + RuCl2(CO)4 → RuCl2(CO)3⁻ + CO", "ωB97M-V": -1.56, "PBE0-D3(BJ)": -1.61, "r²SCAN-D4": -1.71, "B2GP-PLYP-D3(BJ)": -1.69}], "agreement": {"margin": 0.05, "all methods": {"on_each_member's_sign": {"agree": 2, "disagree": 0, "too_close_to_tell": 1}, "on_each_pair's_order": {"agree": 2, "disagree": 0, "too_close_to_tell": 1}}, "PBE0-D3(BJ) against ωB97M-V": {"on_each_member's_sign": {"agree": 2, "disagree": 0, "too_close_to_tell": 1}, "on_each_pair's_order": {"agree": 2, "disagree": 0, "too_close_to_tell": 1}, "mean_difference": -0.0133, "mean_absolute_difference_as_percent_of_the_mean_size": 3.1, "mean_absolute_difference_in_changes_between_members_as_percent_of_their_mean_size": 4.7}, "r²SCAN-D4 against ωB97M-V": {"on_each_member's_sign": {"agree": 2, "disagree": 0, "too_close_to_tell": 1}, "on_each_pair's_order": {"agree": 2, "disagree": 0, "too_close_to_tell": 1}, "mean_difference": -0.107, "mean_absolute_difference_as_percent_of_the_mean_size": 9.8, "mean_absolute_difference_in_changes_between_members_as_percent_of_their_mean_size": 7.1}, "B2GP-PLYP-D3(BJ) against ωB97M-V": {"on_each_member's_sign": {"agree": 2, "disagree": 0, "too_close_to_tell": 1}, "on_each_pair's_order": {"agree": 3, "disagree": 0}, "mean_difference": -0.24, "mean_absolute_difference_as_percent_of_the_mean_size": 22.1, "mean_absolute_difference_in_changes_between_members_as_percent_of_their_mean_size": 15.3}}}]}